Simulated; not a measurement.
{"formula": "Ba2SrWO6", "space_group": "C2/m", "property": "spin–orbit splittings at the band edges", "method": {"name": "r²SCAN with spin–orbit coupling", "program": "dft", "known_error": "In our tests on 11 semiconductors with no atom heavier than tellurium, r²SCAN's split-off energies were typically 5% under the measured ones (in Carrier and Wei, arXiv:cond-mat/0403409), while its gaps are usually too narrow, and its spin splittings have had only one test against measurement (Sakano et al., arXiv:1205.3005)."}, "notes": ["The bands, and so the gap, were made self-consistent with spin–orbit coupling, with no atom moved.", "The crystal has an inversion, which with time reversal keeps every level twofold, so no band's spins are split.", "Coordinates of k are in the reciprocal axes of the conventional cell.", "The remaining notes are on the crystal's structure and ground state.", "In a wide-gap oxide of Ti, V, Nb, Ta, Mo or W, the gap in r²SCAN is typically 0 to 15% below the measured edge of absorption, by our tests."], "values": {"r²SCAN_gap_without_the_coupling_eV": 3.32, "r²SCAN_gap_with_the_coupling_eV": 3.3, "valence_top_at": "zone-boundary point k = (0, 0, 0.5)", "conduction_bottom_at": "zone-boundary point k = (1, 0, 0)", "valence_spin_splitting_meV": 0, "valence_spin_splitting_coefficient_α_eV_Å": 0, "conduction_spin_splitting_meV": 0, "conduction_spin_splitting_coefficient_α_eV_Å": 0}, "structure": {"cell": {"a": 10.444, "b": 6.036, "c": 6.138, "beta": 125.03}, "sites": [["Ba", "4i", 0.2477, 0, 0.7409], ["Sr", "2a", 0, 0, 0], ["W", "2d", 0, 0.5, 0.5], ["O", "4i", 0.2815, 0, 0.2089], ["O", "8j", 0.0404, 0.2749, 0.3233]], "relaxed_in": "r²SCAN", "starting_structure": "a calculated one from the Materials Project"}, "ground_state": {"method": "r²SCAN", "program": "dft", "energy_above_hull_meV_per_atom": 0, "magnetic_order": "none"}, "notes_on_the_results": {"notes": ["Without the coupling, neither edge is a threefold level that lies clear of the other bands, so no split-off energy is given."]}, "run_times": {"this_property": ["r²SCAN+SOC single point with band energies (10 atoms, 4×4×4 k-mesh, with a search for the band edges over many further k-points): 9 s on 16 vCPUs (AMD EPYC)."]}}